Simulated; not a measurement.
{"material": "amorphous SiO₂/largely crystalline HfO₂ with an oxide layer of 50% P and 50% Tc", "family": "dipole layers between amorphous silica and largely crystalline hafnia", "design": {"dopant": "P", "codopant": "Tc", "share": 50}, "added_cations_1e14_per_cm2": {"P": 3.63, "Tc": 3.63}, "method": "Learned potentials made this structure. NEP89 quenched the two films, and PET-MAD relaxed them, and then, with every mass set to 25 u, melted the middle of the stack at 5000 K, held it at 3200 K for 4.5 ps, cooled it to 1400 K in 9 ps and then to 100 K, and relaxed it. r²SCAN at 500 eV (PAW, Γ point, dipole correction) then relaxed it for up to 12 steps, towards 0.12 eV/Å. Atoms tagged 0 stayed where the potentials put them, and those tagged 2 moved as one body. The undoped stacks' and crystalline oxides' values were calculated beforehand in the DFT code, with the same PAW files. A threshold shift is the vacuum step of a blank, which is the same stack with a layer of HfO₂, less this stack's. In trials with P alone, no chain of bonds joined the silica to the hafnia in 3 of 16 cells. The shift of such a cell is that of two separate faces with the oxide between them, and not of a bonded gate stack. In trials with Tc alone, no chain of bonds joined the silica to the hafnia in 8 of 11 cells. The shift of such a cell is that of two separate faces with the oxide between them, and not of a bonded gate stack.", "check_against_measurements": "This method missed its check: for six elements, differences between mean shifts were 0.32 V off, where 0.25 was allowed and predicting no change gives 0.44. That supports a large change's direction, and not its size. The other quantities are unchecked. No measured shift was compared for P. No measured shift was compared for Tc.", "limits": "There is no silicon channel, gate metal or fixed charge, and the layer was put at the interface by hand. The potentials have no explicit long-range electrostatics. PET-MAD's energies favour large dipoles more than r²SCAN's do, so it probably exaggerates differences between layers. The slab's free faces can set its gap. The melt's height is fixed by an assumed volume for each oxide, which the added thickness mostly repeats.", "note": "This is one small glass. Its step scatters from glass to glass by 0.6 to 1.2 V, depending on the layer, so only the mean of many is a prediction. A state's shares are as the DFT code divides it among the atoms, and another division would give other shares.", "zero_of_the_shifts": "The blank only adds HfO₂ to HfO₂, which should shift nothing, yet its vacuum step lies 0.26 ± 0.05 V from that of the stack with no layer, for an unknown cause. So the zero of these shifts is unsure by about that much, and those from the blank were mostly more negative than the measured ones.", "r2SCAN": {"vacuum_step_hafnia_less_silica_eV": -2.134, "slab_gap_eV": 1.62, "highest_filled_state_shares": {"O": 0.94, "Si": 0.0, "Hf": 0.06, "P": 0.0, "Tc": 0.0}, "lowest_empty_state_shares": {"O": 0.48, "Si": 0.0, "Hf": 0.04, "P": 0.0, "Tc": 0.48}, "threshold_shift_V": 0.508, "largest_force_left_eV_per_angstrom": 0.385, "dopants": {"P": {"effective_coordination_number": 3.95, "oxygen_bond_angstrom": 1.54, "share_of_its_oxygens_on_Si": 0.0, "share_of_its_oxygens_on_Hf": 0.73}, "Tc": {"effective_coordination_number": 3.7, "oxygen_bond_angstrom": 1.718, "share_of_its_oxygens_on_Si": 0.06, "share_of_its_oxygens_on_Hf": 0.25}}, "Si_O_Si_bridges": 47, "oxygens_on_one_Si": 2, "O_O_bonds": 0}, "structure_from_the_learned_potentials": {"cell_angstrom": [10.5, 10.5, 32.0], "elements": "O Si O O O O O O O O O O O Si Si Si O O Si Si O O O O Si Si O Si Si O Si O Si O O O O Si O Si Si O O O Si O O O O O Si O O O O O O O Si O Si O Si O O Si Si Si Si O O O O Hf O O O Hf O O O Hf O O Hf O O Hf Hf O O Hf O O O O Hf O O O O Hf Hf O Hf O Hf Hf O Hf O O O Hf O O Hf O O Hf O O O Hf Hf O Hf O O O O Hf Hf O O Hf O O O O O Hf O O O O P O P O Tc O O P Tc O O O Tc O O O O O O P O O O O O O Tc O O O", "tags": "10011000111011110011001000001110011011000111110101101001111000011100110012112122211122112221111112212122222121121222112122112111221221122111222111111111111111111111111111111111", "positions_angstrom": [[7.46, 9.193, 12.366], [8.002, 7.991, 6.362], [7.133, 3.147, 7.732], [8.021, 6.444, 9.731], [1.2, 6.505, 10.915], [8.863, 3.274, 5.825], [6.727, 7.056, 5.975], [1.797, 2.548, 8.811], [9.755, 7.471, 12.507], [4.3, 5.89, 13.309], [3.412, 7.847, 10.235], [3.029, 1.208, 6.897], [10.011, 10.07, 12.436], [6.088, 10.14, 12.199], [9.841, 3.405, 12.004], [3.038, 6.854, 13.861], [7.755, 9.486, 5.7], [6.931, 1.698, 5.476], [4.8, 5.124, 11.919], [3.201, 9.815, 13.257], [6.109, 5.636, 8.108], [7.339, 0.576, 7.836], [10.35, 3.445, 10.464], [2.779, 5.827, 8.713], [5.842, 5.8, 6.52], [6.678, 1.872, 8.603], [9.803, 2.257, 8.28], [6.895, 0.259, 6.277], [4.622, 8.816, 9.702], [7.266, 5.098, 14.141], [0.422, 6.304, 12.356], [10.271, 7.116, 8.493], [10.006, 3.238, 6.962], [2.696, 10.144, 14.763], [5.542, 3.651, 12.078], [5.298, 10.439, 6.279], [5.852, 5.894, 10.94], [6.79, 2.628, 11.706], [10.113, 4.796, 7.408], [2.876, 5.554, 7.113], [8.895, 7.682, 9.151], [6.946, 2.265, 10.124], [8.239, 3.189, 12.161], [5.321, 9.802, 10.798], [9.047, 8.848, 11.947], [0.171, 2.124, 12.641], [8.03, 8.326, 7.946], [3.418, 5.16, 11.062], [1.516, 6.285, 6.528], [4.816, 10.071, 13.236], [0.611, 0.681, 11.988], [4.183, 9.732, 8.445], [6.563, 1.176, 12.376], [0.881, 2.665, 6.313], [4.234, 6.1, 6.39], [9.12, 8.763, 10.323], [3.052, 8.239, 12.995], [2.148, 0.189, 12.329], [2.68, 6.364, 10.234], [3.01, 3.944, 6.92], [10.464, 6.344, 7.069], [6.355, 4.455, 5.705], [4.367, 0.51, 7.483], [10.183, 4.873, 12.557], [0.489, 0.891, 10.369], [6.415, 6.395, 9.511], [2.219, 2.569, 7.232], [7.271, 3.165, 6.12], [0.365, 2.259, 9.505], [5.805, 7.854, 9.233], [9.401, 7.14, 6.063], [5.075, 1.674, 8.385], [9.013, 0.939, 20.522], [9.19, 10.116, 26.096], [3.495, 8.619, 19.046], [0.501, 10.132, 22.601], [5.689, 8.652, 24.703], [9.034, 6.632, 22.099], [2.19, 0.875, 24.516], [2.19, 3.401, 24.705], [7.44, 0.91, 26.472], [5.546, 0.204, 22.515], [2.568, 9.771, 17.114], [0.622, 7.218, 17.726], [7.439, 7.534, 24.993], [3.938, 6.16, 26.464], [7.262, 9.978, 23.019], [6.069, 5.994, 22.206], [2.19, 10.118, 26.098], [3.941, 8.968, 26.524], [9.188, 0.87, 24.513], [9.243, 3.443, 22.273], [0.386, 2.208, 22.821], [5.749, 1.346, 20.81], [9.313, 2.215, 15.279], [2.156, 1.511, 17.7], [2.582, 7.719, 17.32], [3.94, 0.91, 26.468], [2.19, 8.651, 24.706], [9.036, 3.367, 20.189], [5.69, 6.127, 24.511], [1.882, 5.936, 22.445], [3.939, 2.285, 24.997], [9.189, 3.396, 24.708], [5.69, 4.869, 26.093], [7.436, 3.72, 26.523], [3.938, 7.536, 24.995], [2.186, 0.768, 22.387], [7.438, 8.968, 26.52], [3.863, 8.247, 21.142], [7.644, 0.38, 16.383], [0.441, 3.717, 26.523], [7.328, 7.345, 22.982], [5.69, 10.119, 26.096], [9.191, 8.647, 24.705], [0.437, 6.158, 26.473], [8.968, 0.175, 22.52], [7.866, 4.868, 22.486], [9.193, 6.12, 24.512], [2.999, 0.105, 18.954], [2.184, 6.124, 24.514], [3.94, 3.719, 26.523], [3.957, 1.978, 22.808], [0.589, 8.687, 21.153], [0.439, 7.53, 24.998], [2.882, 1.717, 20.616], [6.82, 8.037, 19.67], [2.091, 7.22, 20.963], [0.44, 8.967, 26.524], [7.439, 6.161, 26.464], [2.201, 9.931, 20.735], [2.189, 4.868, 26.096], [7.438, 2.283, 24.998], [5.19, 6.827, 20.568], [3.731, 9.813, 22.671], [0.44, 2.282, 24.997], [5.689, 3.402, 24.702], [8.481, 5.466, 16.537], [9.49, 1.87, 18.207], [5.293, 4.027, 21.924], [5.692, 0.876, 24.516], [9.19, 4.867, 26.097], [0.437, 0.908, 26.468], [0.056, 5.028, 22.204], [10.327, 10.405, 16.249], [3.793, 6.174, 17.866], [6.182, 0.857, 19.392], [4.397, 3.429, 19.463], [10.091, 7.753, 18.776], [4.897, 0.819, 18.575], [2.596, 1.037, 15.991], [5.648, 9.225, 21.033], [7.026, 10.129, 19.184], [5.322, 6.105, 17.673], [4.001, 3.209, 21.053], [3.022, 7.212, 15.444], [1.541, 2.028, 15.156], [7.856, 2.064, 22.813], [9.152, 1.084, 16.495], [9.092, 8.777, 21.551], [4.116, 1.695, 15.813], [0.453, 7.401, 22.873], [6.087, 4.995, 18.301], [10.201, 6.924, 20.106], [5.885, 7.522, 17.991], [8.708, 2.047, 19.536], [3.934, 6.927, 22.802], [5.548, 5.952, 16.095], [7.189, 2.056, 19.014], [6.899, 3.237, 16.101], [0.207, 9.137, 19.175], [8.634, 7.878, 18.391], [7.091, 4.886, 15.796], [7.606, 6.524, 20.668], [2.708, 4.329, 21.424], [1.567, 6.255, 13.504]]}, "structure_after_r2SCAN": {"cell_angstrom": [10.5, 10.5, 32.0], "elements": "O Si O O O O O O O O O O O Si Si Si O O Si Si O O O O Si Si O Si Si O Si O Si O O O O Si O Si Si O O O Si O O O O O Si O O O O O O O Si O Si O Si O O Si Si Si Si O O O O Hf O O O Hf O O O Hf O O Hf O O Hf Hf O O Hf O O O O Hf O O O O Hf Hf O Hf O Hf Hf O Hf O O O Hf O O Hf O O Hf O O O Hf Hf O Hf O O O O Hf Hf O O Hf O O O O O Hf O O O O P O P O Tc O O P Tc O O O Tc O O O O O O P O O O O O O Tc O O O", "tags": "10011000111011110011001000001110011011000111110101101001111000011100110012112122211122112221111112212122222121121222112122112111221221122111222111111111111111111111111111111111", "positions_angstrom": [[7.493, 9.155, 12.356], [8.002, 7.991, 6.362], [7.133, 3.147, 7.732], [8.033, 6.444, 9.733], [1.245, 6.498, 10.938], [8.863, 3.274, 5.825], [6.727, 7.056, 5.975], [1.797, 2.548, 8.811], [9.809, 7.458, 12.521], [4.375, 5.804, 13.271], [3.442, 7.839, 10.242], [3.029, 1.208, 6.897], [10.03, 10.06, 12.44], [6.135, 10.111, 12.182], [9.888, 3.384, 12.021], [3.139, 6.758, 13.834], [7.755, 9.486, 5.7], [6.931, 1.698, 5.476], [4.838, 5.062, 11.871], [3.268, 9.748, 13.273], [6.109, 5.636, 8.108], [7.339, 0.576, 7.836], [10.38, 3.419, 10.479], [2.779, 5.827, 8.713], [5.842, 5.8, 6.52], [6.678, 1.872, 8.603], [9.803, 2.257, 8.28], [6.895, 0.259, 6.277], [4.641, 8.816, 9.695], [8.259, 4.232, 14.756], [0.472, 6.286, 12.374], [10.271, 7.116, 8.493], [10.006, 3.238, 6.962], [2.848, 10.017, 14.829], [5.585, 3.603, 12.056], [5.298, 10.439, 6.279], [5.88, 5.85, 10.912], [6.843, 2.592, 11.696], [10.113, 4.796, 7.408], [2.876, 5.554, 7.113], [8.895, 7.682, 9.151], [6.981, 2.233, 10.119], [8.284, 3.164, 12.147], [5.345, 9.8, 10.79], [9.085, 8.827, 11.95], [0.222, 2.107, 12.673], [8.03, 8.326, 7.946], [3.446, 5.133, 11.037], [1.516, 6.285, 6.528], [4.869, 10.043, 13.224], [0.645, 0.662, 12.008], [4.183, 9.732, 8.445], [6.618, 1.141, 12.366], [0.881, 2.665, 6.313], [4.234, 6.1, 6.39], [9.148, 8.751, 10.327], [3.15, 8.169, 13.016], [2.164, 0.125, 12.409], [2.709, 6.357, 10.231], [3.01, 3.944, 6.92], [10.464, 6.344, 7.069], [6.355, 4.455, 5.705], [4.367, 0.51, 7.483], [10.247, 4.852, 12.566], [0.535, 0.884, 10.389], [6.432, 6.389, 9.5], [2.219, 2.569, 7.232], [7.271, 3.165, 6.12], [0.372, 2.242, 9.504], [5.824, 7.85, 9.239], [9.401, 7.14, 6.063], [5.075, 1.674, 8.385], [9.924, 0.434, 20.673], [10.063, 9.56, 26.222], [4.232, 8.2, 19.276], [1.329, 9.549, 22.789], [6.563, 8.097, 24.829], [9.929, 6.069, 22.231], [3.063, 0.32, 24.642], [3.064, 2.845, 24.831], [8.314, 0.354, 26.598], [6.363, -0.423, 22.66], [3.397, 9.35, 17.215], [1.418, 6.49, 17.837], [8.312, 6.978, 25.119], [4.811, 5.604, 26.59], [8.119, 9.428, 23.198], [6.972, 5.417, 22.349], [3.063, 9.562, 26.224], [4.814, 8.412, 26.65], [10.061, 0.314, 24.639], [10.128, 2.909, 22.429], [1.312, 1.67, 22.932], [6.663, 0.724, 21.014], [9.916, 1.749, 15.451], [2.867, 1.093, 17.933], [3.237, 7.352, 17.348], [4.813, 0.354, 26.594], [3.063, 8.095, 24.832], [9.878, 2.877, 20.36], [6.564, 5.571, 24.637], [2.744, 5.473, 22.578], [4.813, 1.729, 25.123], [10.063, 2.84, 24.834], [6.563, 4.313, 26.219], [8.31, 3.164, 26.649], [4.812, 6.98, 25.121], [2.938, 0.299, 22.458], [8.312, 8.412, 26.646], [4.82, 7.602, 21.178], [8.576, -0.315, 16.6], [1.314, 3.161, 26.649], [8.213, 6.792, 23.109], [6.564, 9.563, 26.222], [10.065, 8.091, 24.831], [1.31, 5.602, 26.599], [9.803, -0.392, 22.664], [8.758, 4.306, 22.659], [10.066, 5.564, 24.638], [3.817, -0.331, 19.063], [3.057, 5.568, 24.64], [4.814, 3.163, 26.648], [4.792, 1.43, 22.95], [1.405, 8.227, 21.21], [1.312, 6.975, 25.124], [3.906, 1.249, 20.724], [7.789, 7.478, 19.836], [2.942, 6.819, 21.138], [1.314, 8.411, 26.65], [8.312, 5.605, 26.59], [2.576, 9.822, 20.651], [3.063, 4.312, 26.222], [8.312, 1.727, 25.124], [6.107, 6.191, 20.64], [4.472, 9.268, 22.527], [1.313, 1.726, 25.123], [6.563, 2.846, 24.828], [9.403, 4.369, 17.173], [10.318, 1.419, 18.358], [6.193, 3.449, 22.195], [6.566, 0.32, 24.642], [10.063, 4.312, 26.222], [1.311, 0.352, 26.594], [0.96, 4.477, 22.363], [11.296, 10.115, 16.429], [4.673, 5.966, 17.623], [7.062, 0.302, 19.571], [5.45, 3.006, 19.714], [10.93, 7.05, 18.894], [5.785, 0.311, 18.754], [3.15, 0.75, 16.161], [6.614, 8.577, 21.244], [7.916, 9.586, 19.359], [6.209, 5.911, 17.552], [4.894, 2.724, 21.247], [3.28, 7.004, 15.43], [2.251, 2.011, 15.539], [8.768, 1.514, 22.946], [9.954, 0.612, 16.668], [9.897, 8.24, 21.572], [4.738, 1.154, 15.908], [1.294, 6.891, 22.994], [6.839, 4.684, 18.205], [11.084, 6.313, 20.268], [6.736, 7.233, 18.144], [9.571, 1.551, 19.711], [4.827, 6.329, 22.9], [6.713, 5.732, 16.089], [8.047, 1.526, 19.234], [7.448, 2.531, 16.654], [1.015, 8.462, 19.182], [9.465, 7.148, 18.532], [7.934, 4.129, 16.404], [8.49, 5.905, 20.825], [3.602, 3.854, 21.554], [1.628, 6.237, 13.526]]}, "run_times": ["melt and quench of 2 cells with the learned potential PET-MAD, 64 runs (176 atoms): 3,109 to 8,227 s each on 4 vCPUs (AMD EPYC, Intel Xeon).", "r²SCAN relaxation, 126 runs (176 atoms): 161 to 2,006 s each on 16 vCPUs (AMD EPYC, Intel Xeon).", "HSE06 single point, 3 runs (176 atoms): 823 to 1,023 s each on 16 vCPUs (AMD EPYC)."]}